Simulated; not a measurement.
{"formula": "Mn3PaO6", "space_group": "P1", "property": "refractive index and optical absorption", "method": {"name": "r²SCAN+U by independent particles, moved to HSE06's gap, without excitons, local fields, phonons or spin–orbit coupling", "program": "dft", "known_error": "We have no test on magnets, and in our tests on 54 other crystals with direct gaps over 1.2 eV, it missed the refractive index measured below the gap by 3% on average."}, "notes": ["In a magnet one shift for all transitions is crude, and those within an ion's own shell, which colour many such crystals, are missing. If p, d or f levels of Pa form a band edge, spin–orbit coupling mixes them, which can brighten a weak or forbidden transition, though not one that parity forbids, and can shrink the spread between polarisations. r²SCAN+U misplaces the f levels of Pa, so the transitions from or to them are unreliable.", "The onsets share the error of HSE06's gap. In our tests on 44 magnetic insulators of 3d metals, HSE06 missed the measured gap, mostly an edge of absorption, by 0.7 eV on average, and was usually too wide.", "The remaining notes are on the crystal's structure and ground state.", "Few compounds of Pa have been made, so a missing competing phase is likelier than usual.", "In our tests on oxides of divalent Mn or Ni, the gap in r²SCAN with a U was mostly too narrow, by up to 1.8 eV.", "r²SCAN+U can choose the wrong magnetic order, or give one to a crystal that really has none.", "With a U, an order of the d orbitals can distort a crystal far more than it really does."], "caution": "The crystal's structure or ground state is in some doubt; see the notes after the results.", "values": {"refractive_index_at_long_wavelengths": 2.21, "electronic_permittivity": 4.88, "refractive_index_at_589_nm": 2.39, "refractive_index_at_589_nm_by_polarisation": {"at 58° from b": 2.12, "at 12° from c": 2.47, "at 15° from a": 2.55}, "birefringence_at_long_wavelengths": 0.254, "birefringence_at_589_nm": 0.423, "abbe_number": null, "onset_of_direct_absorption_at_1_per_μm_eV": 2.62, "onset_above_band_gap_eV": 0.1, "onset_of_direct_absorption_at_10_per_μm_eV": 2.68, "direct_absorption_at_589_nm_per_μm": 0, "efficiency_of_an_ideal_solar_cell_0.5_μm_thick_by_direct_absorption_percent": 9.7}, "structure": {"cell": {"a": 5.359, "b": 5.46, "c": 5.684, "alpha": 61.67, "beta": 89.15, "gamma": 61.54}, "sites": [["Mn", "1a", 0, 0, 0], ["Mn", "1a", 0.211, 0.5667, 0.631], ["Mn", "1a", 0.4804, 0.0182, 0.4623], ["Pa", "1a", 0.6997, 0.5906, 0.1043], ["O", "1a", 0.1046, 0.1003, 0.2606], ["O", "1a", 0.2781, 0.0831, 0.8042], ["O", "1a", 0.405, 0.4776, 0.3124], ["O", "1a", 0.6069, 0.5055, 0.7917], ["O", "1a", 0.801, 0.8267, 0.2762], ["O", "1a", 0.9073, 0.8194, 0.8115]], "relaxed_in": "r²SCAN+U (U = 1.7 eV on Mn)", "starting_structure": "a calculated one from the Alexandria database"}, "ground_state": {"method": "r²SCAN+U", "program": "dft", "energy_above_hull_meV_per_atom": 86, "magnetic_order": "antiferromagnetic"}, "notes_on_the_results": {"notes": ["Every transition is moved up by 1.22 eV, which makes the least direct gap 2.62 eV, as in HSE06. The band gap in HSE06 is 2.52 eV, and without phonons nothing is absorbed between the two.", "The transition across r²SCAN+U's least direct gap is weak: its Kane energy 2|p|²/m is 0.03 eV, as a mean over polarisations. No transition at that point up to 3.0 eV higher has a mean Kane energy of 1 eV. But absorption is strong just above that gap, so the transition across the least direct gap doesn't describe the edge.", "Some polarisation reaches 1 per μm at 2.62 eV, and at 2.78 eV all of them do, a spread of 0.16 eV. The first polarisation lies at 13° from a and the last nearly perpendicular to the ac plane, 89° apart.", "Up to 10 eV, the mean ε₂, smoothed by 0.1 eV, has peaks of 4.2 at 2.8 eV, 3.1 at 4.4 eV and 4.3 at 7.0 eV.", "The mean index rises by 0.3659 from 656 to 486 nm, for an Abbe number of 3.8, which doesn't count, since the crystal absorbs at or near those wavelengths.", "Sunlight (AM1.5G) offers 5.9 mA/cm² above the band gap of 2.52 eV, of which a film 500 nm thick on a mirror, with no reflection at its front, absorbs 4.7 by direct transitions. With only the radiative loss of a perfect absorber with that gap, a film's efficiency would be 9.7%.", "The remaining notes are on the crystal's structure and ground state.", "The crystal's relaxation began in space group R3 with 10 atoms in the primitive cell, and didn't keep that symmetry.", "Against the structure on which the magnetic orders were first compared, the lowest one's relaxation strains the crystal by up to 3.7% and shifts atoms by up to 0.16 Å."]}, "run_times": {"this_property": ["HSE06 single point with band energies (20 atoms, 36 k-points, bands at 8 k-points, spin-polarised): 10 min on 16 vCPUs (Intel Xeon).", "r²SCAN+U single point with independent-particle optics, 2 runs (20 atoms, 168 k-points, spin-polarised): 2.5 min (1 k-point for the optics, 80 empty bands) and 35 min (110 empty bands, k·p interpolation between the k-points) on 16 vCPUs (AMD EPYC).", "Together these used 13 vCPU-hours."]}}